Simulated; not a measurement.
{"formula": "HfNiSi2", "space_group": "Immm", "property": "electric field gradients and quadrupole couplings", "method": {"name": "r²SCAN", "program": "our DFT code", "known_error": "In our tests on 74 crystals, 83 quadrupole couplings of various elements lay typically 10% from the measured ones, and within 25% four times in five, though small ones can be far off."}, "notes": ["The gradients are for atoms at rest. Vzz is the tensor's principal value of largest size. A coupling is the size of eQVzz/h, for the isotope's tabulated quadrupole moment Q (Stone, IAEA, INDC(NDS)-0833, 2021). A site's number counts its element's sites in the structure's order.", "Spin–orbit coupling is left out, which can move the gradients at and beside Hf. In our tests it moved some heavy elements' by next to nothing, and Bi's in Bi₂Se₃ by over half."], "caution": "Some of these results are doubtful; see the notes after them.", "values": {"sites": {"Hf1": {"Vzz_1e21_V_per_m2": 3.68, "asymmetry": 0.54, "Vzz_axis": "along b (towards a neighbouring Si)", "isotope": "177Hf", "quadrupole_coupling_size_MHz": 300, "highest_NQR_line_MHz": 62.3}, "Hf2": {"Vzz_1e21_V_per_m2": 8.65, "asymmetry": 0.48, "Vzz_axis": "along b", "isotope": "177Hf", "quadrupole_coupling_size_MHz": 705, "highest_NQR_line_MHz": 147}, "Ni1": {"Vzz_1e21_V_per_m2": -0.12, "asymmetry": 0.29, "isotope": "61Ni", "quadrupole_coupling_size_MHz": 0.487, "highest_NQR_line_MHz": 0.247}, "Ni2": {"Vzz_1e21_V_per_m2": 2.02, "asymmetry": 0.4, "isotope": "61Ni", "quadrupole_coupling_size_MHz": 7.91, "highest_NQR_line_MHz": 4.06}, "Si1": {"Vzz_1e21_V_per_m2": 3.85, "asymmetry": 0.33}, "Si2": {"Vzz_1e21_V_per_m2": -3.92, "asymmetry": 0.06}, "Si3": {"Vzz_1e21_V_per_m2": 6.75, "asymmetry": 0.2}, "Si4": {"Vzz_1e21_V_per_m2": -2.58, "asymmetry": 0.16}, "Si5": {"Vzz_1e21_V_per_m2": -3.59, "asymmetry": 0.84}}}, "structure": {"cell": {"a": 5.128, "b": 7.637, "c": 17.159}, "sites": [["Hf", "4i", 0, 0, 0.1387], ["Hf", "8l", 0, 0.2554, 0.4045], ["Ni", "4g", 0, 0.2547, 0], ["Ni", "8k", 0.25, 0.25, 0.25], ["Si", "4e", 0.2615, 0, 0], ["Si", "4f", 0.2678, 0.5, 0], ["Si", "4i", 0, 0, 0.2933], ["Si", "4j", 0.5, 0, 0.214], ["Si", "8l", 0, 0.3496, 0.1402]], "relaxed_in": "r²SCAN", "starting_structure": "a guess, made by putting other elements into another crystal's structure, and relaxing or resizing it with learned potentials"}, "ground_state": {"method": "r²SCAN", "program": "our DFT code", "energy_above_hull_meV_per_atom": 31, "magnetic_order": "none"}, "notes_on_the_results": {"notes": ["The gradient at Ni1 and Ni2 is less sure than the known error says. In our repeats of gradients over 0.3 × 10²¹ V/m² that passed our other checks, our DFT code's and VASP's sizes differed by over a quarter at 17 of 48 sites of Ni and 12 of 44 of Ir, against 4% of all others.", "At Ni1, Ni2, Si1, Si2, Si3, Si4 and Si5, a coarser mesh of k-points may change the gradient by up to a quarter, or by 0.04 × 10²¹ V/m² where it is small.", "Where the asymmetry is near 1, Vzz's sign and axis say little."]}, "run_times": {"this_property": ["Our DFT code, r²SCAN single point with electric field gradients, 2 runs (24 atoms): 35 s (320 k-points) and 39 s (588 k-points) on 16 vCPUs (Intel Xeon)."]}}